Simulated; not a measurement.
{"formula": "CeYGeCl2", "space_group": "P3m1", "property": "magnetic ground state among collinear orders", "method": {"name": "r²SCAN+rVV10", "program": "dft", "known_error": "On compounds of Ce, Yb and the actinides in our tests, it told rightly whether a magnet has a net moment or is an antiferromagnet in 29 of 41, and gave moments to 30 of 43 that have no magnetic order. Its competing phases and elements may have used any of our builds. Put on one zero, their energies agreed within 0.13 meV per atom in nine of ten, but about one magnetic run in fifty ended in another state."}, "notes": ["The moments are spins alone, and a site's is that within a sphere whose radius is about 0.4 of its atom's shortest bond.", "r²SCAN leaves the 4f electron of trivalent Ce at the Fermi level, which can make an insulator a metal. A partly filled 4f shell has several states in r²SCAN, and a calculation can end in one that is up to 0.1 eV per atom above the lowest.", "Beside the open 4f shell of trivalent Ce, Eu or Yb, the gap in r²SCAN+rVV10 usually opens at the 4f levels, and was 4 to 8 times too narrow in our tests on five oxides.", "The moment on Ce is the spin alone, without the orbital moment, which opposes the spin and is usually larger."], "caution": "Some of these results are doubtful; see the notes after them.", "values": {"magnetic_order": "antiferromagnetic", "kind_of_order_is_decided_in_this_method": false, "net_moment_μB_per_formula_unit": 0.0, "site_moments_μB": {"Ce": [1.01, -1.01]}, "list_of_orders": [{"order": "the ground state's order (spins opposed in 2/3 of the Ce–Ce pairs at 4.19 Å, 1/3 at 7.26 Å and all at 9.08 Å)", "energy_meV_per_magnetic_atom": -0.7}, {"order": "spins opposed in 2/3 of the Ce–Ce pairs at 4.19 Å, 2/3 at 7.26 Å and none at 9.08 Å", "energy_meV_per_magnetic_atom": -0.4}, {"order": "spins opposed in 2/3 of the Ce–Ce pairs at 4.19 Å, 2/3 at 7.26 Å and all at 9.08 Å", "energy_meV_per_magnetic_atom": -0.4}, {"order": "parallel spins", "energy_meV_per_magnetic_atom": 0}]}, "structure": {"cell": {"a": 4.193, "c": 9.079}, "sites": [["Ce", "1a", 0, 0, 0], ["Y", "1b", "1/3", "2/3", 0.3641], ["Ge", "1c", "2/3", "1/3", 0.1882], ["Cl", "1a", 0, 0, 0.5267], ["Cl", "1b", "1/3", "2/3", 0.823]], "relaxed_in": "r²SCAN+rVV10", "starting_structure": "a calculated one from the Open Quantum Materials Database"}, "ground_state": {"method": "r²SCAN+rVV10", "program": "dft", "energy_above_hull_meV_per_atom": 18}, "notes_on_the_results": {"notes": ["By their coarse meshes of k-points, the list's energies can be several meV off.", "The lowest orders that were compared lie within 1 meV per magnetic atom of each other, so in this method the crystal would order only below about 10 K, if at all, unless other pairs of spins couple more strongly.", "One compound that might be among its lowest competing phases, CeY₄Ge₄ (structure by analogy, space group P2_12_12_1, with 36 atoms in its primitive cell), went uncalculated, so the energy above the hull may be too low.", "The magnetic order is undecided, since the lowest states are too close to rank with confidence. One of them has a net moment of 1.0 μB per formula unit, and the values are for another. Spins are opposed in 2/3 of the Ce–Ce pairs at 4.19 Å.", "This is the lowest state found from nine collinear starts. The list's distances and energies, per Ce, are from rougher runs with fewer k-points, on the structure relaxed from parallel spins. With the full k-points, and relaxed only where that promised a gain, this state lies 0.9 meV per Ce below parallel spins. Relaxing this order promised next to no gain, so its structure is the one to which the parallel start relaxed. The list leaves out further states, from 0.0 up."]}}